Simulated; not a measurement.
{"formula": "Zr2AlN", "space_group": "P6_3/mmc", "property": "orbital make-up of the electronic states", "method": {"name": "r²SCAN, with Löwdin's projections of the states", "program": "our DFT code", "known_error": "In our tests on 61 crystals, our DFT code and VASP agreed within 0.05 eV on a centre and 1 point on a share nine times in ten, but another choice of orbitals often changes a share by 10 to 60% of itself, and typically moves a centre by 0.1 eV, or by 0.3 for an early metal's d and 0.7 for a metal's p."}, "notes": ["Our DFT code projects the states on free atoms' orbitals, made orthogonal by Löwdin's method, and our own script averages over energy, so counts and shares are approximate.", "A shell's centre is the mean energy of the middle 80% of its filled states, over all its element's atoms, and its marks are the means around their 10% and 90% points. Its count includes its share of the bonds, so a formally empty shell has one too.", "What a shell has below the lowest energy that is counted, as in the 2s bands of N, O and F, is left out, so its count can be short.", "Energies are from the Fermi level, and states are counted down to −12 eV. A shell may have gaps between its marks, so its centre is a mean and needn't be a level. Weight in a distant band can pull a mark far out, and the centre too.", "Densities of states are of both spins, and are converged to about 5%, except beside narrow peaks and in dips. Those at the Fermi level are averaged over about 0.1 eV, so beside a steep edge they take in its tail.", "The rest of the states lies in shells that aren't named, such as most elements' outer s, or in no orbital, as between the atoms. Most metals' empty p shells aren't projected on, so their neighbours' counts and shares take in part of that weight."], "values": {"filled_shells": {"Zr 4d": {"electrons_per_atom": 2.8, "centre_eV": -2.67, "lower_mark_eV": -5.8, "upper_mark_eV": -0.5}, "Al 3p": {"electrons_per_atom": 2.2, "centre_eV": -2.38, "lower_mark_eV": -5.9, "upper_mark_eV": -1.0}, "N 2p": {"electrons_per_atom": 4.0, "centre_eV": -5.25, "lower_mark_eV": -6.2, "upper_mark_eV": -4.2}}, "states_at_the_fermi_level_per_eV_per_atom": 0.37, "mean_states_per_eV_per_atom_in_ranges_from_the_fermi_level": {"−1.5 to 0 eV": 0.51, "−0.3 to 0 eV": 0.34, "0 to 0.3 eV": 0.39, "0 to 1.5 eV": 0.43}, "shares_at_the_fermi_level_percent": {"Zr 4d": 78, "Al 3p": 12, "N 2p": 4, "the rest": 6}, "states_at_the_fermi_level_per_eV_per_atom_of_its_element": {"Zr 4d": 0.58, "Al 3p": 0.18, "N 2p": 0.059}}, "structure": {"cell": {"a": 3.244, "c": 14.398}, "sites": [["Zr", "4f", "1/3", "2/3", 0.5888], ["Al", "2c", "1/3", "2/3", 0.25], ["N", "2a", 0, 0, 0]], "relaxed_in": "r²SCAN", "starting_structure": "a calculated one from the Materials Project"}, "ground_state": {"method": "r²SCAN", "program": "our DFT code", "energy_above_hull_meV_per_atom": 57, "magnetic_order": "none"}, "notes_on_the_results": {"notes": ["Within 1.5 eV of the Fermi level the density of states, per eV and atom and averaged over about 0.1 eV, is highest (0.99) at −1.25 eV. It stays above half of that from −2.33 to −0.98 eV. Within 1.5 eV of the Fermi level it is lowest (0.29) at +0.60 eV."]}, "run_times": {"this_property": ["Our DFT code, r²SCAN single point with density of states (8 atoms, 507 k-points, 2,645-point k-mesh for the density of states): 13 s on 4 vCPUs (AMD EPYC)."]}}